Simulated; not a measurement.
{"formula": "Ti2NbPtN", "space_group": "P4/mmm", "property": "electric field gradients and quadrupole couplings", "method": {"name": "r²SCAN", "program": "dft", "known_error": "In our tests on 74 crystals, none a known magnet or with a U, 83 quadrupole couplings lay typically 10% from the measured ones, but small ones can be far off, and in four salts with nearly degenerate d orbitals Fe's Mössbauer splittings were mostly 1.6 to 3 times too large."}, "notes": ["The gradients are for atoms at rest. Vzz is the tensor's principal value of largest size. A coupling is the size of eQVzz/h, for the isotope's tabulated quadrupole moment Q (Stone, IAEA, INDC(NDS)-0833, 2021).", "Spin–orbit coupling is left out, which can move the gradients at and beside Pt. In our tests it moved some heavy elements' by next to nothing, and Bi's in Bi₂Se₃ by over half.", "The gradients are those of the magnetic state, whose order, uneven filling of the orbitals or slight distortion can give a site a gradient or an asymmetry that the structure's symmetry forbids. Where it makes a site's atoms differ, the largest is given. An NQR line leaves out the hyperfine field of that order, which would split it."], "caution": "Some of these results are doubtful; see the notes after them.", "values": {"sites": {"Ti": {"Vzz_1e21_V_per_m2": -7.44, "asymmetry": 0.35, "isotope": "49Ti", "quadrupole_coupling_size_MHz": 44.4, "highest_NQR_line_MHz": 9.41}, "Nb": {"Vzz_1e21_V_per_m2": -12.5, "asymmetry": 0.0, "Vzz_axis": "along c (towards a neighbouring N)", "isotope": "93Nb", "quadrupole_coupling_size_MHz": 96.8, "highest_NQR_line_MHz": 16.1}, "Pt": {"Vzz_1e21_V_per_m2": null}, "N": {"Vzz_1e21_V_per_m2": -0.1, "asymmetry": 0.0, "isotope": "14N", "quadrupole_coupling_size_MHz": 0.051, "highest_NQR_line_MHz": 0.038}}}, "structure": {"cell": {"a": 4.085, "c": 4.213}, "sites": [["Ti", "2e", 0, 0.5, 0.5], ["Nb", "1a", 0, 0, 0], ["Pt", "1c", 0.5, 0.5, 0], ["N", "1b", 0, 0, 0.5]], "relaxed_in": "r²SCAN", "starting_structure": "a calculated one from the Alexandria database"}, "ground_state": {"method": "r²SCAN", "program": "dft", "energy_above_hull_meV_per_atom": 90, "magnetic_order": "ferromagnetic"}, "notes_on_the_results": {"notes": ["In 10²¹ V/m², Vzz comes out as +4.49 (asymmetry 0.00) at Pt. That isn't given as a value, since it's what is left of large parts that cancel, on which our codes have disagreed.", "By Löwdin's projections, Nb's d orbitals hold 4.24 electrons, and dxy + dx²−y² − (dxz + dyz)/2 − dz² is +0.08, with z along the axis of Vzz. These counts move charge from anions to cations, so they compare only between sites with like neighbours, and to about 0.03 electron. A positive imbalance makes Vzz more positive, but uneven p orbitals, which aren't counted, often outweigh it.", "At Ti and N, a coarser mesh of k-points may change the gradient by up to a quarter, or by 0.04 × 10²¹ V/m² where it is small.", "The remaining notes are on the crystal's structure and ground state.", "DFT often gives a metal weak moments that the real one lacks, so this one's may not be real."]}, "run_times": {"this_property": ["r²SCAN single point with electric field gradients (5 atoms, 5,488 k-points, spin-polarised): 29 s on 16 vCPUs (Intel Xeon).", "r²SCAN single point with electric field gradients (5 atoms, 2,560 k-points, spin-polarised): 63 s on 4 vCPUs (Intel Xeon).", "r²SCAN single point (5 atoms, 1,152 k-points, spin-polarised): 46 s on 4 vCPUs (Intel Xeon).", "Together these used 15 vCPU-minutes."]}}